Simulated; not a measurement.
{"formula": "Nb2RuAu", "space_group": "P4/mmm", "property": "relaxed structure and formation energy", "method": {"name": "r²SCAN", "program": "our DFT code", "known_error": "On alloys and other crystals with few anions or none in our tests, it missed measured formation enthalpies by 0.05 eV per atom and volumes by 1.5% on average. Its competing phases and elements may have used any of our builds. Put on one zero, their energies agreed within 0.13 meV per atom in nine of ten, but about one magnetic run in fifty ended in another state."}, "notes": ["A learned potential took the relaxation's first steps, and DFT finished it. No distortion of lower symmetry was looked for, except any that an order of spins or orbitals brings, so the crystal may be unstable against one.", "The values with spin–orbit coupling rest on a further run, with no atom moved. All the others leave it out. In our tests on six compounds, our DFT code and VASP differed by 0.01 eV per atom on average in the coupling's effect on the formation energy.", "The hull is built from a list of measured and predicted phases of these elements, in the same method. Most of those were relaxed by a learned potential and then loosely by DFT, which in a few left the potential's cell as it was.", "In our tests the cohesive energies of 22 transition metals missed by 0.4 eV per atom on average, and a compound carries its elements' errors in proportion.", "The states at the Fermi level are averaged over about 0.1 eV.", "The formation energy is relative to bcc Nb, hcp Ru and fcc Au.", "Our list of phases has no other structure of this formula, so none was compared."], "structure": {"cell": {"a": 2.913, "c": 7.842}, "sites": [["Nb", "2g", 0, 0, 0.2271], ["Ru", "1c", 0.5, 0.5, 0], ["Au", "1d", 0.5, 0.5, 0.5]], "relaxed_in": "r²SCAN", "before_relaxation": {"source": "a calculated one from the Alexandria database", "space_group": "P4/mmm", "cell": {"a": 2.918, "c": 7.982}, "sites": [["Nb", "2g", 0, 0, 0.2274], ["Ru", "1c", 0.5, 0.5, 0], ["Au", "1d", 0.5, 0.5, 0.5]]}}, "values": {"formation_energy_eV_per_atom": -0.178, "energy_above_hull_meV_per_atom": 69, "cohesive_energy_eV_per_atom": 5.82, "band_gap_eV": 0.0, "states_at_fermi_level_per_eV_per_atom": 0.91, "unenhanced_sommerfeld_coefficient_mJ_per_K2_per_mol_of_atoms": 2.14, "density_g_per_cm3": 12.07, "volume_Å3_per_atom": 16.64, "magnetic_order": "none", "formation_energy_with_spin_orbit_eV_per_atom": -0.193, "band_gap_with_spin_orbit_eV": 0.0, "states_at_fermi_level_with_spin_orbit_per_eV_per_atom": 0.93, "dimensions_of_bonding": 3, "is_polar": false, "nearest_neighbours_Å": {"Nb–Ru": 2.72, "Au–Au": 2.91}, "neighbours": {"Nb": "4 Ru at 2.72 Å, 4 Nb at 2.91 Å and 4 Au at 2.97 Å [cuboctahedron]", "Ru": "8 Nb at 2.72 Å and 4 Ru at 2.91 Å [cuboctahedron]", "Au": "4 Au at 2.91 Å and 8 Nb at 2.97 Å [cuboctahedron]"}, "shortest_distances_of_other_pairs_Å": {"Ru–Au": 3.92}, "lowest_mixture_of_other_formulas": [{"formula": "NbRu", "space_group": "Immm", "share_of_atoms": 0.5, "formation_energy_eV_per_atom": -0.309, "structure_is_by_analogy": true}, {"formula": "Nb3Au2", "space_group": "I4/mmm", "share_of_atoms": 0.312, "formation_energy_eV_per_atom": -0.193, "structure_is_from": "the Materials Project"}, {"formula": "NbAu2", "space_group": "P6/mmm", "share_of_atoms": 0.188, "formation_energy_eV_per_atom": -0.168, "structure_is_from": "the Materials Project"}], "energy_above_that_mixture_meV_per_atom": 69}, "notes_on_the_results": {"notes": ["No lower state came from starting with parallel or opposed spins."]}, "run_times": {"relaxation_and_ground_state": ["The learned potential PET-MAD, first guess at the structure, which DFT may not use (4 atoms): 12 s on 4 vCPUs (Intel Xeon).", "Our DFT code, r²SCAN single point, 18 runs: from 4 s (4 atoms, 432 k-points, light settings) to 23 s (8 atoms, 288 k-points, spin-polarised, light settings) on 4 vCPUs (Intel Xeon), summing to 3.4 min.", "Our DFT code, r²SCAN relaxation (4 atoms, 588 k-points, 5 steps): 7 s on 4 vCPUs (Intel Xeon).", "Our DFT code, r²SCAN relaxation (4 atoms, 3,072 k-points, 6 steps): 9 s on 16 vCPUs (Intel Xeon).", "Our DFT code, r²SCAN single point with band energies (4 atoms, 726 k-points, bands at 286 k-points): 8 s on 4 vCPUs (Intel Xeon).", "Our DFT code, r²SCAN single point with density of states (4 atoms, 2,000 k-points): 18 s on 4 vCPUs (Intel Xeon).", "Our DFT code, r²SCAN+SOC single point with density of states (4 atoms, 2,000 k-points): 14 s on 16 vCPUs (Intel Xeon).", "Together these used 23 vCPU-minutes."]}}